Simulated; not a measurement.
{"material": "AlN with Mg on 16.7% of the cation sites and Ta on 8.33% of the cation sites, as a (0001) film at -1% biaxial strain", "series": ["AlN with 8 Mg on cation sites and 4 Ta on cation sites, in a cell of 48 formula units, as a film: the strain changes", "AlN with 2n Mg on cation sites and n Ta on cation sites, in a cell of 48 formula units, as a film at -1% strain: the number n changes"], "method": "Plane-wave PAW DFT in our DFT code, with static nuclei, in a neutral periodic cell of 48 formula units, Al36Mg8Ta4N48. Structures were searched with the learned potential PET-MAD, which also proposed the steps, and relaxed on r²SCAN+rVV10's forces at the k-point (¼, ¼, ¼). Values in r²SCAN, PBEsol and LDA are each relaxed again in that functional, on its own lattice, and HSE06's are single points on the r²SCAN+rVV10 structures. Energies, gaps and charges are taken on four k-points that include Γ, after a search for lower electronic states, which also tries spin in the main method, and in the others if the gap is narrow. A gap is between the last filled and the first empty level there, a defect's included. The smooth cutoff is centred at 570 eV, or 510 eV in HSE06. The film is a bulk cell with no surfaces, whose plane is held at this strain from the same composition's stress-free wurtzite phase (positive is tensile). Its height is free. The cations are in one fixed quasi-random arrangement. Coordinations are Hoppe's effective ones, with their weighted bond lengths. The dopants' and vacancies' sites aren't searched again in the reversed state, so it can differ in energy. Uniform reversal is a climbing elastic band on which the columns of atoms along c are held in step. The atoms are otherwise free. A barrier is its top over the starting state. That top wasn't tested for a second unstable direction, so a lower way may lie beside it. The polarisation is half the charge that a reversal moves along c, by Berry phases. Those phases, and the images' and the reversed state's energies, are at (¼, ¼, ¼). The steepest slope is the field along c at which the band's own path would run downhill throughout. Nothing is relaxed in a field, so it only estimates the intrinsic coercive field. Real films switch by nuclei and moving walls, at lower fields. The free path holds no atoms, and its barrier depends on the cell's size. It was searched with PET-MAD, on which its way between the saddles rests. The other methods have only the saddle that is highest in the main one.", "known_errors": ["The checks against measurements give mean differences, for r²SCAN+rVV10 unless another method is named. Our marks were set beforehand. A value's is in brackets, and changes between compositions or stresses have to be within 50% of their size, with 80% going the right way.", "The polarisation, against the remanent one of AlScN, AlBN, AlYN, AlGdN, GaScN and ZnMgO films: 7% off on 15 values (mark 10%); the changes are 37% off; 6 of 6 go the right way. This met our marks.", "The steepest slope of a uniform reversal's energy against its polarisation, in stress-free cells, against alloy films' coercive fields: 4.0 times as large on 9 values (mark 50%). This missed our marks. In clamped AlScN it's 6 times. Films switch by nuclei and moving walls.", "That slope's relative changes, against those of coercive fields: the changes are 39% off; 12 of 14 go the right way. This met our marks.", "Barriers have no measured values. Other dopants weren't checked, nor the effects of vacancies.", "VASP's r²SCAN+rVV10 differs by 1% on 6 barriers (of 228 meV per formula unit on average).", "In undoped crystals, on 24 barriers (of 409 meV per formula unit on average), the differences from the RPA are 3% for r²SCAN+rVV10, 4% for r²SCAN, 8% for PBEsol, 4% for LDA and 2% for HSE06.", "The free path is searched twice, the second time harder, and the lower sound one is kept. ", "Our DFT code warns that the Berry phases' mesh is coarse, but 2×2×4 k-points changed 7 polarisations by 0.2% at most.", "Another quasi-random arrangement of the dopants changed 12 uniform barriers by 4% on average, and 19 meV per formula unit at most."], "starting_state": {"r²SCAN+rVV10": {"a_A": 3.148, "c_A": 5.062, "c_over_a": 1.608, "mean_u": 0.3812, "least_and_most_buckling_of_a_column_A": [0.42, 0.7], "volume_per_cation_site_A3": 21.72, "by_element": {"Al": {"coordination": 3.9, "bond_A": 1.886, "bader_charge_e": 2.5}, "Mg": {"coordination": 3.9, "bond_A": 2.034, "bader_charge_e": 1.69}, "Ta": {"coordination": 3.9, "bond_A": 1.938, "bader_charge_e": 2.5}, "N": {"coordination": 3.9, "bond_A": 1.909, "bader_charge_e": -2.36}}, "mean_stress_in_the_plane_GPa": -4.0}, "gap_eV": {"r²SCAN+rVV10": 2.23, "HSE06": 3.06}}, "uniform_reversal": {"by the layered hexagonal structure": {"motion": "Each buckled layer flattens, and buckles the other way.", "barrier_meV_per_formula_unit": {"r²SCAN+rVV10": 393.5, "r²SCAN": 399.7, "PBEsol": 357.0, "LDA": 359.5, "HSE06": 393.3}, "polarisation_uC_per_cm2": {"r²SCAN+rVV10": 132.4, "r²SCAN": 132.2, "PBEsol": 131.3, "LDA": 133.3}, "steepest_slope_as_a_field_there_and_back_MV_per_cm": {"r²SCAN+rVV10": [35.1, 33.6], "r²SCAN": [35.5, 34.0], "PBEsol": [31.9, 30.4], "LDA": [33.0, 31.4]}, "reversed_state's_energy_meV_per_formula_unit": {"r²SCAN+rVV10": 6.6, "r²SCAN": 6.6, "PBEsol": 6.4, "LDA": 6.4}, "r²SCAN+rVV10": {"anions'_mean_travel_against_the_cations_A": 1.205, "effective_charge_of_an_anion_over_that_travel_e": -2.98, "images": {"charge_switched_uC_per_cm2": [0.0, 7.6, 19.2, 37.4, 64.2, 97.1, 130.9, 167.1, 199.5, 226.1, 245.1, 257.1, 264.7], "energy_meV_per_formula_unit": [0.0, 19.1, 71.9, 157.1, 265.7, 359.0, 393.0, 355.2, 264.5, 162.0, 77.3, 24.8, 6.6], "largest_force_left_eV_per_A": 0.04}}, "top": {"r²SCAN+rVV10": {"a_A": 3.148, "c_A": 4.484, "c_over_a": 1.424, "mean_u": 0.4992, "least_and_most_buckling_of_a_column_A": [0.0, 0.01], "volume_per_cation_site_A3": 19.24, "by_element": {"Al": {"coordination": 3.4, "bond_A": 1.816, "bader_charge_e": 2.52}, "Mg": {"coordination": 3.9, "bond_A": 1.953, "bader_charge_e": 1.7}, "Ta": {"coordination": 4.0, "bond_A": 1.929, "bader_charge_e": 2.52}, "N": {"coordination": 3.5, "bond_A": 1.843, "bader_charge_e": -2.38}}, "mean_stress_in_the_plane_GPa": -37.3}, "gap_eV": {"r²SCAN+rVV10": 0.76, "HSE06": 1.47}}}}, "lowest_free_path_found": {"search": "PET-MAD relaxed 10 paths, towards 1 reversed state. The one that was kept, by its r²SCAN+rVV10 top, began as the route by the layered hexagonal structure, taken by single columns. It has 21 high summits in PET-MAD, of which r²SCAN+rVV10 refined 2.", "barrier_meV_per_formula_unit": {"r²SCAN+rVV10": 85.8, "r²SCAN": 82.3, "PBEsol": 83.3, "LDA": 86.4, "HSE06": 82.8}, "r²SCAN+rVV10": {"barrier_eV_per_cell": 4.12, "barrier_over_the_lowest_uniform_one": 0.22, "columns_at_the_top": {"under a fifth of the way": 10, "on their way": 1, "over four fifths of the way": 13}}, "top": {"r²SCAN+rVV10": {"a_A": 3.148, "c_A": 5.135, "c_over_a": 1.631, "mean_u": 0.5181, "least_and_most_buckling_of_a_column_A": [-0.71, 0.74], "volume_per_cation_site_A3": 22.03, "by_element": {"Al": {"coordination": 3.9, "bond_A": 1.877, "bader_charge_e": 2.5}, "Mg": {"coordination": 3.8, "bond_A": 2.023, "bader_charge_e": 1.69}, "Ta": {"coordination": 4.0, "bond_A": 1.935, "bader_charge_e": 2.51}, "N": {"coordination": 3.8, "bond_A": 1.9, "bader_charge_e": -2.37}}, "mean_stress_in_the_plane_GPa": -5.5}, "gap_eV": {"r²SCAN+rVV10": 2.22, "HSE06": 3.0}}}, "changes": {"from": "AlN with Mg on 16.7% of the cation sites and Ta on 8.33% of the cation sites, as a (0001) film at 0% biaxial strain", "the barrier to uniform reversal by the layered hexagonal structure, in meV per formula unit": {"r²SCAN+rVV10": 76.5, "r²SCAN": 75.0, "PBEsol": 74.4, "LDA": 77.6, "HSE06": 75.3, "methods_agree_on_the_sign": "yes"}, "the barrier on the lowest free path found, in meV per formula unit": {"r²SCAN+rVV10": 3.9, "r²SCAN": 3.5, "PBEsol": 3.8, "LDA": 4.2, "HSE06": 3.5, "methods_agree_on_the_sign": "yes"}, "the polarisation that reverses by the layered hexagonal structure, in μC/cm²": {"r²SCAN+rVV10": 5.1, "r²SCAN": 5.0, "PBEsol": 5.2, "LDA": 5.5, "methods_agree_on_the_sign": "yes"}}, "r²SCAN+rVV10_structure_at_the_top_by_the_layered_hexagonal_structure": {"cell_A": [[9.444, 0.0, 0.0], [0.0, 10.905, 0.0], [0.0, 0.0, 8.968]], "fractional_positions": {"Al": "0.9980 0.0076 0.9719; 0.1593 0.2540 0.9802; 0.9969 0.1656 0.2258; 0.1617 0.4120 0.2395; 0.9986 0.9997 0.4693; 0.1613 0.2465 0.4597; 0.9909 0.1687 0.7142; 0.1534 0.4149 0.6992; 0.9993 0.4951 0.9792; 0.0013 0.6657 0.2034; 0.1652 0.9249 0.2011; 0.9944 0.5026 0.4607; 0.1567 0.7558 0.4715; 0.9950 0.6616 0.7369; 0.1604 0.9213 0.7403; 0.3321 0.1670 0.2145; 0.5038 0.4085 0.2240; 0.5059 0.2453 0.4616; 0.3323 0.4896 0.9680; 0.5043 0.7475 0.9592; 0.5007 0.9270 0.2101; 0.5051 0.7562 0.4831; 0.5073 0.9210 0.7310; 0.8347 0.2535 0.9833; 0.6674 0.1622 0.1995; 0.6703 0.0011 0.4713; 0.8276 0.2491 0.4582; 0.6747 0.1638 0.7430; 0.8374 0.4139 0.7186; 0.6694 0.4991 0.9496; 0.8361 0.7524 0.9559; 0.8366 0.9222 0.2117; 0.6704 0.4973 0.4914; 0.8403 0.7554 0.4871; 0.6761 0.6681 0.7190; 0.8363 0.9222 0.7303", "Mg": "0.1622 0.7517 0.9699; 0.3349 0.0013 0.9769; 0.5012 0.2533 0.9781; 0.3330 0.9982 0.4618; 0.5049 0.4117 0.7176; 0.3360 0.4899 0.4734; 0.6701 0.9970 0.9706; 0.8347 0.4150 0.2223", "Ta": "0.3306 0.1652 0.7240; 0.3293 0.6630 0.2227; 0.3292 0.6647 0.7193; 0.6733 0.6691 0.2240", "N": "0.0008 0.0024 0.2193; 0.1650 0.2478 0.2234; 0.9959 0.1657 0.4678; 0.1539 0.4122 0.4670; 0.9990 0.0051 0.7206; 0.1535 0.2536 0.7157; 0.9979 0.1716 0.9712; 0.1650 0.4173 0.9706; 0.0093 0.5057 0.2203; 0.1620 0.7555 0.2201; 0.9989 0.6669 0.4702; 0.1565 0.9140 0.4728; 0.9978 0.5015 0.7184; 0.1570 0.7517 0.7203; 0.9904 0.6594 0.9690; 0.1569 0.9225 0.9675; 0.3327 0.0024 0.2182; 0.4992 0.2437 0.2237; 0.3311 0.1771 0.4802; 0.5142 0.4114 0.4597; 0.3340 0.9899 0.7197; 0.5078 0.2386 0.7151; 0.3211 0.1755 0.9572; 0.5034 0.4284 0.9811; 0.3317 0.4903 0.2211; 0.4968 0.7586 0.2220; 0.3328 0.6749 0.4715; 0.5107 0.9137 0.4738; 0.3210 0.4948 0.7203; 0.5097 0.7490 0.7198; 0.3409 0.6590 0.9698; 0.5005 0.9049 0.9666; 0.6689 0.9970 0.2236; 0.8318 0.2420 0.2228; 0.6679 0.1637 0.4703; 0.8334 0.4168 0.4743; 0.6715 0.9995 0.7177; 0.8313 0.2519 0.7171; 0.6760 0.1700 0.9718; 0.8330 0.4180 0.9656; 0.6600 0.5032 0.2201; 0.8456 0.7550 0.2219; 0.6700 0.6683 0.4669; 0.8349 0.9165 0.4691; 0.6766 0.5074 0.7202; 0.8359 0.7538 0.7211; 0.6705 0.6677 0.9759; 0.8454 0.9116 0.9719"}}, "run_times": ["one route's r²SCAN+rVV10 relaxations and elastic bands in our DFT code, with starts and steps from PET-MAD (96 atoms): 672 s on 8 vCPUs (Intel Xeon).", "a search for paths with PET-MAD, and its r²SCAN+rVV10 saddles in our DFT code, 2 runs (96 atoms): 2,879 to 10,101 s each on 16 vCPUs (AMD EPYC, Intel Xeon).", "r²SCAN+rVV10 single points in our DFT code, with a search for lower electronic states and Bader charges (96 atoms): 651 s on 8 vCPUs (AMD EPYC 9755).", "the phases, bands and saddle relaxed again in r²SCAN, in our DFT code, with steps from PET-MAD (96 atoms): 526 s on 8 vCPUs (AMD EPYC).", "r²SCAN single points in our DFT code, with a search for lower electronic states (96 atoms): 331 s on 8 vCPUs (AMD EPYC).", "the phases, bands and saddle relaxed again in PBEsol, in our DFT code, with steps from PET-MAD (96 atoms): 505 s on 8 vCPUs (AMD EPYC).", "PBEsol single points in our DFT code, with a search for lower electronic states (96 atoms): 292 s on 8 vCPUs (AMD EPYC).", "the phases, bands and saddle relaxed again in LDA, in our DFT code, with steps from PET-MAD (96 atoms): 375 s on 8 vCPUs (AMD EPYC).", "LDA single points in our DFT code, with a search for lower electronic states (96 atoms): 162 s on 8 vCPUs (AMD EPYC).", "HSE06 single points in our DFT code, with a search for lower electronic states (96 atoms): 55 s on one H100.", "r²SCAN+rVV10 single points in our DFT code, with a search for lower electronic states and Berry phases (96 atoms): 866 s on 8 vCPUs (Intel Xeon).", "r²SCAN single points in our DFT code, with a search for lower electronic states and Berry phases (96 atoms): 619 s on 8 vCPUs (AMD EPYC).", "PBEsol single points in our DFT code, with a search for lower electronic states and Berry phases (96 atoms): 97 s on 8 vCPUs (AMD EPYC).", "LDA single points in our DFT code, with a search for lower electronic states and Berry phases (96 atoms): 104 s on 8 vCPUs (AMD EPYC 9755)."]}